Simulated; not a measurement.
{"formula": "Ta3Co4B7", "space_group": "Cmcm", "property": "Bader charges", "method": {"name": "r²SCAN, with Bader's analysis of the density", "program": "our DFT code", "known_error": "In our tests on over 100 crystals, our DFT code's and VASP's mean charges of an element differed by 0.01 e in the median, and by about 0.3 e at most, in perchlorates, where our DFT code's match a calculation with all the electrons."}, "notes": ["Sites are numbered by element in the order of the structure's list, and are given only where an element's atoms differ by 0.05 e or more.", "A Bader charge is not an oxidation state: in a salt it's usually smaller, and in an alloy it also counts how the atoms share the space.", "Our own script averages the atoms' charges, and gives any maximum of the density on a bond between two like atoms of a non-metal or metalloid to those atoms.", "Electrons between the atoms, as in an electride, count as an atom's unless the density has a maximum there.", "The values leave out spin–orbit coupling.", "The remaining notes are on the crystal's structure and ground state.", "r²SCAN puts the magnetic metals Cr, Fe and Co too low in energy beside many of their compounds, so one that has been made can seem unstable, most of all where that element is among its competing phases."], "caution": "The crystal's structure or ground state is in some doubt; see the notes after the results.", "structure": {"cell": {"a": 3.173, "b": 18.241, "c": 8.818}, "sites": [["Ta", "4c", 0, 0.1988, 0.25], ["Ta", "8f", 0, 0.0812, 0.5553], ["Co", "4c", 0, 0.042, 0.25], ["Co", "4c", 0, 0.3439, 0.25], ["Co", "8f", 0, 0.3013, 0.507], ["B", "4c", 0, 0.4546, 0.25], ["B", "8f", 0, 0.2103, 0.6448], ["B", "8f", 0, 0.39, 0.6475], ["B", "8f", 0, 0.4846, 0.593]], "relaxed_in": "r²SCAN", "starting_structure": "a calculated one from the Open Quantum Materials Database"}, "values": {"mean_charges_e": {"Ta": 1.67, "Co": -0.09, "B": -0.67}, "charges_of_unlike_sites_e": {"Ta1": 1.71, "Ta2": 1.66, "Co1": 0.21, "Co2": -0.22, "Co3": -0.18, "B1": -0.7, "B2": -0.6, "B3": -0.69, "B4": -0.68}, "mean_basin_volumes_Å3": {"Ta": 11.3, "Co": 9.8, "B": 7.8}}, "ground_state": {"method": "r²SCAN", "program": "our DFT code", "energy_above_hull_meV_per_atom": 7, "magnetic_order": "ferromagnetic", "kind_of_order_is_decided_in_this_method": false}, "notes_on_the_results": {"notes": ["The remaining notes are on the crystal's structure and ground state.", "The magnetic order is undecided, since the lowest states are too close to rank with confidence. DFT often gives a metal weak moments that the real one lacks, so this one's may not be real."]}, "run_times": {"this_property": ["Our DFT code, r²SCAN single point with Bader charges (28 atoms, 400 k-points, spin-polarised): 2.3 min on 16 vCPUs (AMD EPYC)."]}}